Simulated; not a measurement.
{"formula": "Nb2S", "space_group": "C2/m", "property": "electric field gradients and quadrupole couplings", "method": {"name": "r²SCAN", "program": "dft", "known_error": "In our tests on 74 crystals, 83 quadrupole couplings of various elements lay typically 10% from the measured ones, and within 25% four times in five, though small ones can be far off."}, "notes": ["The gradients are for atoms at rest. Vzz is the tensor's principal value of largest size. A coupling is the size of eQVzz/h, for the isotope's tabulated quadrupole moment Q (Stone, IAEA, INDC(NDS)-0833, 2021). A site's number counts its element's sites in the structure's order."], "caution": "Some of these results are doubtful; see the notes after them.", "values": {"sites": {"Nb1": {"Vzz_1e21_V_per_m2": -6.75, "asymmetry": 0.12, "Vzz_axis": "at 70° to its shortest bond (to S)", "isotope": "93Nb", "quadrupole_coupling_size_MHz": 52.2, "highest_NQR_line_MHz": 8.69}, "Nb2": {"Vzz_1e21_V_per_m2": -9.76, "asymmetry": 0.16, "Vzz_axis": "at 26° to its shortest bond (to S)", "isotope": "93Nb", "quadrupole_coupling_size_MHz": 75.5, "highest_NQR_line_MHz": 12.6}, "Nb3": {"Vzz_1e21_V_per_m2": -9.04, "asymmetry": 0.14, "Vzz_axis": "along b", "isotope": "93Nb", "quadrupole_coupling_size_MHz": 69.9, "highest_NQR_line_MHz": 11.6}, "Nb4": {"Vzz_1e21_V_per_m2": 4.2, "asymmetry": 0.47, "Vzz_axis": "at 60° to its shortest bond (to S)", "isotope": "93Nb", "quadrupole_coupling_size_MHz": 32.5, "highest_NQR_line_MHz": 5.32}, "S1": {"Vzz_1e21_V_per_m2": -1.02, "asymmetry": 0.78, "isotope": "33S", "quadrupole_coupling_size_MHz": 1.71, "highest_NQR_line_MHz": 0.939}, "S2": {"Vzz_1e21_V_per_m2": 2.5, "asymmetry": 0.04, "isotope": "33S", "quadrupole_coupling_size_MHz": 4.2, "highest_NQR_line_MHz": 2.1}}}, "structure": {"cell": {"a": 13.764, "b": 3.367, "c": 9.159, "beta": 93.18}, "sites": [["Nb", "4i", 0.081, 0, 0.3892], ["Nb", "4i", 0.2113, 0, 0.1193], ["Nb", "4i", 0.2593, 0, 0.6232], ["Nb", "4i", 0.4111, 0, 0.3442], ["S", "4i", 0.1504, 0, 0.8568], ["S", "4i", 0.4224, 0, 0.8121]], "relaxed_in": "r²SCAN", "starting_structure": "a calculated one from the Alexandria database"}, "ground_state": {"method": "r²SCAN", "program": "dft", "energy_above_hull_meV_per_atom": 16, "magnetic_order": "none"}, "notes_on_the_results": {"notes": ["By Löwdin's projections, Nb1's d orbitals hold 4.28 electrons, and dxy + dx²−y² − (dxz + dyz)/2 − dz² is −0.18, with z along the axis of Vzz; Nb2's d orbitals hold 4.35 electrons, and dxy + dx²−y² − (dxz + dyz)/2 − dz² is −0.27, with z along the axis of Vzz; Nb3's d orbitals hold 4.33 electrons, and dxy + dx²−y² − (dxz + dyz)/2 − dz² is −0.08, with z along the axis of Vzz. These counts move charge from anions to cations, so they compare only between sites with like neighbours, and to about 0.03 electron. A positive imbalance makes Vzz more positive, but uneven p orbitals, which aren't counted, often outweigh it.", "At S1 and S2, a coarser mesh of k-points may change the gradient by up to a quarter, or by 0.04 × 10²¹ V/m² where it is small."]}, "run_times": {"this_property": ["r²SCAN single point with electric field gradients, 2 runs (12 atoms): 10 s (450 k-points) and 17 s (960 k-points) on 16 vCPUs (AMD EPYC).", "r²SCAN single point (12 atoms, 450 k-points): 11 s on 16 vCPUs (AMD EPYC).", "Together these used 10 vCPU-minutes."]}}